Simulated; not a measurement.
{"formula": "FeGa3", "space_group": "P4_2/mnm", "property": "elastic stiffness", "method": {"name": "r²SCAN, from the stresses under strains of about 1% with the atoms relaxed, at 0 K", "program": "dft", "known_error": "In our tests of r²SCAN on semiconductors and insulators without moments, the bulk modulus was typically 6% from the measured one (167 crystals), and the shear modulus 4%, mostly too high (57)."}, "notes": ["The constants are the independent ones, in Voigt's notation, with x along a and y in the plane of a and b.", "The first three moduli are a polycrystal's, as Hill's means of Reuss's and Voigt's bounds, and they give the sound speeds and the Debye temperature. The hydrostatic bulk modulus is a single crystal's, in the limit of zero pressure. The minimum conductivity is Cahill's estimate of what vibrations alone would carry in the same solid fully disordered, at high temperature, and isn't the crystal's.", "An elastically stable crystal can still have unstable vibrations.", "The remaining notes are on the crystal's structure and ground state.", "In an intermetallic compound, boride, carbide or silicide of a transition metal, the gap in r²SCAN can be too wide as well as too narrow."], "structure": {"cell": {"a": 6.185, "c": 6.495}, "sites": [["Fe", "4f", 0.157, 0.157, 0], ["Ga", "4c", 0, 0.5, 0], ["Ga", "8j", 0.3447, 0.3447, 0.2637]], "relaxed_in": "r²SCAN", "starting_structure": "a measured one from the Crystallography Open Database"}, "values": {"bulk_modulus_GPa": 118, "shear_modulus_GPa": 75.3, "young_modulus_GPa": 186, "poisson_ratio": 0.24, "elastically_stable": true, "elastic_constants_GPa": {"C11": 219, "C12": 71.8, "C13": 82.2, "C33": 161, "C44": 89.5, "C66": 88.8}, "density_g_per_cm3": 7.08, "hydrostatic_bulk_modulus_GPa": 117, "bulk_modulus_bounds_GPa": [117, 119], "shear_modulus_bounds_GPa": [72.8, 77.7], "universal_anisotropy_index": 0.35, "bulk_over_shear_modulus": 1.57, "young_moduli_along_x_y_z_GPa": [171, 171, 114], "linear_compressibilities_along_x_y_z_per_TPa": [2.37, 2.37, 3.79], "longitudinal_sound_speed_km_per_s": 5.55, "transverse_sound_speed_km_per_s": 3.26, "mean_sound_speed_km_per_s": 3.61, "debye_temperature_K": 431, "minimum_lattice_thermal_conductivity_W_per_m_K": 1.1}, "measured": ["The measured Debye temperature is about 382 K, from the low-temperature heat capacity, on a single crystal (Gamża et al., arXiv:1405.2369, 2014).", "Measured: Debye temperature 382 K (single crystal, calorimetric, T^3 term of heat capacity below 3 K)."], "ground_state": {"method": "r²SCAN", "program": "dft", "energy_above_hull_meV_per_atom": 0, "magnetic_order": "none"}, "run_times": {"this_property": ["r²SCAN relaxation in a fixed cell for the elastic constants, 4 runs (16 atoms, 200 k-points, 4 steps): 29 to 39 s each on 16 vCPUs (AMD EPYC), summing to 2.2 min."]}}